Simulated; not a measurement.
{"formula": "Li2TeO4", "space_group": "P4_122", "property": "second-order optical susceptibility", "method": {"name": "the symmetry of the structure as r²SCAN relaxed it, within 0.03 Å", "program": "dft", "known_error": "It is exact for that structure, but the relaxation can lose a weak distortion, and can't find one that the starting structure's symmetry forbids."}, "notes": ["It is zero at low frequency, since the point group allows only d₁₄ = −d₂₅, which Kleinman's symmetry forbids there. At higher frequencies d₁₄ needn't be zero.", "The values leave out spin–orbit coupling.", "The remaining notes are on the crystal's structure and ground state.", "The gap in r²SCAN is typically 20 to 30% too narrow, by our tests."], "structure": {"cell": {"a": 6.036, "c": 8.305}, "sites": [["Li", "4a", 0, 0.2076, 0], ["Li", "4c", 0.2455, 0.2455, 0.375], ["Te", "4b", 0.5, 0.2299, 0], ["O", "8d", 0.0309, 0.2683, 0.7446], ["O", "8d", 0.2751, 0.4808, 0.9841]], "relaxed_in": "r²SCAN", "starting_structure": "a calculated one from the Materials Project"}, "values": {"powder_d_pm_per_V": 0.0, "largest_d_with_pump_and_harmonic_polarised_alike_pm_per_V": 0.0}, "ground_state": {"method": "r²SCAN", "program": "dft", "energy_above_hull_meV_per_atom": 0, "magnetic_order": "none"}}